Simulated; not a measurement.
{"formula": "La2In3SnTe6", "space_group": "C2/m", "property": "electric field gradients and quadrupole couplings", "method": {"name": "r²SCAN+rVV10", "program": "dft", "known_error": "In our tests on 74 crystals, 83 quadrupole couplings of various elements lay typically 10% from the measured ones, and within 25% four times in five, though small ones can be far off."}, "notes": ["The gradients are for atoms at rest. Vzz is the tensor's principal value of largest size. A coupling is the size of eQVzz/h, for the isotope's tabulated quadrupole moment Q (Stone, IAEA, INDC(NDS)-0833, 2021). A site's number counts its element's sites in the structure's order.", "Spin–orbit coupling is left out, which can move the gradients at and beside In, Sn and Te. In our tests it moved some heavy elements' by next to nothing, and Bi's in Bi₂Se₃ by over half."], "caution": "Some of these results are doubtful; see the notes after them.", "structure": {"cell": {"a": 20.308, "b": 4.495, "c": 9.35, "beta": 105.41}, "sites": [["La", "4i", 0.3361, 0, 0.169], ["In", "2a", 0, 0, 0], ["In", "4i", 0.3311, 0, 0.6627], ["Sn", "2c", 0, 0, 0.5], ["Te", "4i", 0.1635, 0, 0.5888], ["Te", "4i", 0.1694, 0, 0.0794], ["Te", "4i", 0.4994, 0, 0.251]], "relaxed_in": "r²SCAN+rVV10", "starting_structure": "a calculated one from the Alexandria database"}, "values": {"sites": {"La": {"Vzz_1e21_V_per_m2": 1.33, "asymmetry": 0.05, "isotope": "139La", "quadrupole_coupling_size_MHz": 6.62, "highest_NQR_line_MHz": 1.42}, "In1": {"Vzz_1e21_V_per_m2": 4.52, "asymmetry": 0.17, "Vzz_axis": "towards a neighbouring Te", "isotope": "115In", "quadrupole_coupling_size_MHz": 84.4, "highest_NQR_line_MHz": 14.0}, "In2": {"Vzz_1e21_V_per_m2": -0.84, "asymmetry": 0.24, "Vzz_axis": "towards a neighbouring Te", "isotope": "115In", "quadrupole_coupling_size_MHz": 15.7, "highest_NQR_line_MHz": 2.6}, "Sn": {"Vzz_1e21_V_per_m2": -2.03, "asymmetry": 0.93}, "Te1": {"Vzz_1e21_V_per_m2": 15.9, "asymmetry": 0.54}, "Te2": {"Vzz_1e21_V_per_m2": 6.99, "asymmetry": 0.33}, "Te3": {"Vzz_1e21_V_per_m2": -22.1, "asymmetry": 0.47}}}, "ground_state": {"method": "r²SCAN+rVV10", "program": "dft", "energy_above_hull_meV_per_atom": 118, "magnetic_order": "none"}, "notes_on_the_results": {"notes": ["At In2, a coarser mesh of k-points changes the gradient by 6%.", "By Löwdin's projections, In1's p orbital along the axis of Vzz holds 0.42 electrons, and the two across it 0.47 each on average; In2's p orbital along the axis of Vzz holds 0.43 electrons, and the two across it 0.41 each on average. These counts move charge from anions to cations, so they compare only between sites with like neighbours, and to about 0.03 electron. In our tests an imbalance of under 0.2 electron followed the gradient poorly.", "At La, Sn, Te1, Te2 and Te3, a coarser mesh of k-points may change the gradient by up to a quarter, or by 0.04 × 10²¹ V/m² where it is small.", "Where the asymmetry is near 1, Vzz's sign and axis say little.", "The remaining notes are on the crystal's structure and ground state.", "The ground state's Fermi level lies about 0.8 eV below a gap of about 0.3 eV, with 1 hole between them for every 12 atoms."]}, "run_times": {"this_property": ["r²SCAN+rVV10 single point with electric field gradients, 2 runs (12 atoms): 26 s (240 k-points) and 82 s (525 k-points) on 16 vCPUs (Intel Xeon).", "r²SCAN+rVV10 single point (12 atoms, 240 k-points): 24 s on 16 vCPUs (AMD EPYC).", "Together these used 35 vCPU-minutes."]}}